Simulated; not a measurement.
{"formula": "Ho3Co2Ge3", "space_group": "Cmcm", "property": "surface energy and work function", "of": {"face": "(0 1 0)", "termination": "2 Ho, with 2 Ge at 0.38 Å beneath it as cut"}, "method": {"name": "r²SCAN on a slab", "program": "our DFT code", "known_error": "In our r²SCAN tests on four faces of Fe and Ni, work functions were 0.25 to 1.0 eV too low, and Fe's mean surface energy matched measurement; other magnets' are untested."}, "notes": ["The slab was started in the crystal's magnetic order, and no other was tried at the face.", "The surface stress is rough: in our test on one face of a metal, it went from 0.8 to 1.9 N/m with the mesh and the thickness.", "The moments are sizes, for each element's outermost atoms, however deep those lie. Each is within a sphere whose radius is about 0.4 of its atom's shortest bond, so a change in that bond at the face changes the value by that alone.", "The cut breaks 17.4 Ho–Ge (3.12 to 3.14 Å), 17.4 Ho–Ho (3.50 to 3.66 Å), 6.9 Ho–Co (3.06 Å) and 3.5 Ge–Ge (2.75 Å) bonds per nm², for the two new faces together.", "The slab is bare and stoichiometric. A learned potential (PET-OMat) chose its cut and starting positions, from which r²SCAN relaxed it. A reconstruction may have been missed, and no other thickness was tried.", "The remaining notes are on the crystal's structure and ground state.", "Ho is calculated as trivalent, with its 4f electrons held in the core, so their moment and levels are left out. Its PAW file is pslibrary's, regenerated with an added f projector that was set by agreement with VASP.", "r²SCAN can give a metal moments that are too large, or that the real one lacks, and can choose the wrong order."], "values": {"surface_energy_J_per_m2": 1.04, "work_function_eV": 2.95, "tensile_surface_stress_averaged_over_directions_N_per_m": 1.2, "outer_atoms_move_out_from_slab_middle_A": {"Ho": -0.13}, "moment_within_spheres_of_topmost_atoms_μB": {"Co": 1.36}, "their_moment_within_spheres_in_the_crystal_μB": {"Co": 1.26}}, "structure": {"cell": {"a": 4.17, "b": 10.366, "c": 13.812}, "sites": [["Ho", "4c", 0, 0.1371, 0.25], ["Ho", "8f", 0, 0.4156, 0.1097], ["Co", "8f", 0, 0.2904, 0.5871], ["Ge", "4c", 0, 0.8343, 0.25], ["Ge", "8f", 0, 0.1207, 0.0412]], "relaxed_in": "r²SCAN", "starting_structure": "a calculated one from the Open Quantum Materials Database", "slab": {"atoms": 32, "thickness_A": 10.4, "surface_cell": {"a": 4.17, "b": 13.81, "gamma": 90.0}}}, "ground_state": {"method": "r²SCAN", "program": "our DFT code", "energy_above_hull_meV_per_atom": 0, "magnetic_order_without_4f_moments": "antiferromagnetic"}, "run_times": {"this_property": ["The learned potential PET-OMat, first guess at the structure, which DFT may not use (32 atoms): 10 s on 4 vCPUs (AMD EPYC).", "The learned potential PET-OMat, screening and relaxations of candidate slabs, 3 runs (at most 96 atoms): from 49 s (1 face) to 4.5 min (8 faces) on 16 vCPUs (AMD EPYC), summing to 6.6 min.", "Our DFT code, r²SCAN relaxation in a fixed cell, 3 runs (spin-polarised, cell with vacuum): from 99 s (32 atoms, 36 k-points, 7 steps) to 7.5 min (96 atoms, 12 k-points, 8 steps) on 16 vCPUs, summing to 13 min.", "Our DFT code, r²SCAN single point, 6 runs (spin-polarised): from 98 s (32 atoms, 52 k-points, cell with vacuum) to 12 min (96 atoms, 24 k-points, cell with vacuum) on 16 vCPUs, summing to 26 min.", "Together these used 12 vCPU-hours.", "These runs were for 3 cuts of its faces together."]}}